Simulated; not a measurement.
{"material": "A free film of monoclinic (P2₁/c) Hf0.5Zr0.5O2 with (-111) faces, 2 layers of cations thick, at its crystal's own lattice, with 4 × (O replaced by 2 F) on each face of the cell", "series": ["A free film of monoclinic (P2₁/c) Hf0.5Zr0.5O2 with (-111) faces, 2 layers of cations thick, at its crystal's own lattice, with both faces ended alike. What changes is the ending.", "A free film of monoclinic (P2₁/c) Hf0.5Zr0.5O2 with (-111) faces, at its crystal's own lattice, with 4 × (O replaced by 2 F) on each face of the cell. What changes is the thickness.", "A free film of a compound in the phase monoclinic (P2₁/c) with (-111) faces, 2 layers of cations thick, at its crystal's own lattice, with 4 × (O replaced by 2 F) on each face of the cell. What changes is the compound.", "A free film of Hf0.5Zr0.5O2 with faces that come from the fluorite cube's {111}, 2 layers of cations thick, at its crystal's own lattice, with 4 × (O replaced by 2 F) on each face of the cell. What changes is the phase and its face."], "method": "Plane-wave PAW DFT in VASP 6.6.1, with static nuclei and a 600 eV cutoff, on a neutral periodic film of Hf4Zr4F16O8 with 14 Å of vacuum and a dipole correction. It was cut from the crystal's r²SCAN+rVV10 structure (indexed on a cell of 5.107, 5.209 and 5.268 Å at 90.0°, 99.2° and 90.0°), with a face of 6.726 × 7.295 Å at 63.6°. Hf and Zr fill alternate planes, which cross the film. Energies are on a 1×2 k-mesh that is shifted off Γ. Levels are on a 2×2 one with Γ, which can miss a band's edge, and so are HSE06's energies, as differences from r²SCAN+rVV10's. One-shot HSE06 is HSE06's energy and levels on r²SCAN+rVV10's orbitals, without self-consistency. There is no vibrational energy, substrate or electrode. The learned potential PET-MAD, with an electrostatic term of ours, relaxed 1398 arrangements of a face on 1 cut of the crystal, with the inside held, and then 47 whole films. It also relaxed 10 starts made from the forms that like films take at another thickness or strain, in a smaller cell or in a like compound, or from its own with Hf and Zr exchanged. This film comes from such a start. With steps from PET-MAD, r²SCAN+rVV10 relaxed 11 structures, and this is the lowest that keeps the phase. The others ended +0.07, +0.24, +0.43, +0.60, +0.88, +0.92, +0.94, +1.11, +1.32 and +1.40 eV from it. No larger cell was searched, and no other phase unless this film or a like one fell into it. Every atom was free, with no symmetry. The other functionals' values are single points on that structure and on its crystal's. By our own marks, a film keeps its phase if at most a twentieth of its middle layers' bonds break, as few are new, and as vectors they lie within 0.42 Å of the crystal's on average. A bond that moves by over 1.2 Å counts as broken.", "known_errors": ["We have no measured energy for this sort of ending.", "The crystals' ionisation energies in HSE06, one-shot or self-consistent, against 9 from photoemission on oxides and GaN: 7% off on average (our mark is 10%), and 3 are too large in size; the changes between them are 71% off (mark 50%), and 24 of 27 go the right way. This missed our marks.", "A search with twice the effort, from another seed, found a lower form, by over 0.02 J/m², in 3 of 34 films with an ending or moved ions that keep their phase. The largest gain was 0.09 J/m², or 8% of their mean surface energy.", "The records give the forms so found, but a film with no such start may have missed as much.", "In PBEsol, Quantum ESPRESSO's energies for each area differ from VASP's by 1.1% on average, in 82 of our bare films.", "On average over the 306 of our bare Hf0.5Zr0.5O2 films that had both, one-shot HSE06 differs from self-consistent HSE06 by 0.2% in the energy for each area, +0.05 eV (+0.6%) in the ionisation energy and +0.13 eV (+2.4%) in the gap."], "thickness_at_the_crystal's_density_nm": 0.63, "r²SCAN+rVV10_phase": "Of the 28 bonds that its middle has as cut, it has broken 0, and it has made 0 new. As vectors they lie 0.15 Å from the crystal's. The coordination there is 6.4. So it keeps its phase.", "energies": {"about": "The film's energy over that of its crystal and the gases, for the area of its two faces, so it's their mean. The cell takes up 16 HF and gives off 8 H2O, as free molecules at 0 K.", "surface_energy_J_per_m2": {"r²SCAN+rVV10": -1.138, "r²SCAN": -1.281, "PBEsol": -1.054, "LDA": -1.174, "one-shot HSE06": -1.117, "HSE06": -1.123}, "the_compound's_usual_phase": "monoclinic (P2₁/c)", "the_film's_energy_over_that_phase's_crystal_and_the_gases_meV_per_cation": {"r²SCAN+rVV10": -781.0, "r²SCAN": -878.7, "PBEsol": -723.0, "LDA": -805.2, "one-shot HSE06": -766.6, "HSE06": -770.6}, "coverage": "9.10 × (O replaced by 2 F) per nm²", "energy_of_the_change_from_the_bare_film_eV": {"for": "each (O replaced by 2 F)", "r²SCAN+rVV10": -1.731, "r²SCAN": -1.679, "PBEsol": -1.477, "LDA": -1.706, "one-shot HSE06": -1.49, "HSE06": -1.492, "methods_agree_on_the_sign": "yes"}}, "r²SCAN+rVV10_stress": {"about": "The film's stress beyond its crystal's, as the mean of its two faces. It's positive where a face would shrink, and x is along the cell's first axis.", "surface_stress_N_per_m": {"xx": 0.51, "yy": -0.09, "xy": 0.19}}, "levels_eV": {"the_top's_vacuum_over_the_bottom's": {"r²SCAN+rVV10": -0.32, "r²SCAN": -0.32, "PBEsol": -0.28, "LDA": -0.27, "HSE06": -0.33}, "about_the_edges": "Against the vacuum beside each face. The film's own edges are its last filled and first empty levels, wherever in the film they lie. The crystal's edges are those of the bulk, placed by the mean potential at the middle layers' cations, so they leave out surface states and confinement.", "the_film's_own_edges": {"r²SCAN+rVV10": {"top": {"ionisation_energy": 10.04, "electron_affinity": 4.92}, "bottom": {"ionisation_energy": 10.36, "electron_affinity": 5.24}, "gap": 5.12}, "one-shot HSE06": {"top": {"ionisation_energy": 10.81, "electron_affinity": 4.41}, "bottom": {"ionisation_energy": 11.13, "electron_affinity": 4.73}, "gap": 6.4}, "HSE06": {"top": {"ionisation_energy": 10.96, "electron_affinity": 4.66}, "bottom": {"ionisation_energy": 11.3, "electron_affinity": 4.99}, "gap": 6.3}}, "the_crystal's_edges": {"r²SCAN+rVV10": {"top": {"ionisation_energy": 9.78, "electron_affinity": 5.51}, "bottom": {"ionisation_energy": 10.1, "electron_affinity": 5.83}, "gap": 4.27}, "one-shot HSE06": {"top": {"ionisation_energy": 10.51, "electron_affinity": 5.07}, "bottom": {"ionisation_energy": 10.83, "electron_affinity": 5.39}, "gap": 5.44}, "HSE06": {"top": {"ionisation_energy": 10.67, "electron_affinity": 5.32}, "bottom": {"ionisation_energy": 11.0, "electron_affinity": 5.66}, "gap": 5.35}}, "change_in_the_crystal's_ionisation_energy_from_the_bare_film_as_the_faces'_mean": {"r²SCAN+rVV10": 2.92, "one-shot HSE06": 2.92, "HSE06": 3.12, "methods_agree_on_the_sign": "yes"}}, "r²SCAN+rVV10_structure": {"about": "Coordinations are Hoppe's effective ones, with their weighted bond lengths. An anion's charge is Bader's, with its hydrogens'. A face's anions are those down to 1.2 Å under its outer layer of cations.", "space_group_within_0.05_A": "P1", "its_cut_leaves_two_like_faces": false, "the_crystal": {"coordination": 6.7, "bond_A": 2.134, "bader_charge_e": 2.67, "anions": ["4 O on 3 cations at 2.09 Å, -1.31 e", "4 O on 4 cations at 2.20 Å, -1.36 e"]}, "layers_of_cations_from_the_top": {"coordination": [6.6, 6.2], "bond_A": [2.101, 2.079], "bader_charge_e": [2.75, 2.75]}, "each_face's_anions_and_any_foreign_ones_inside": {"top": ["2 F on 1 cation at 1.88 Å, -0.65 e", "5 F on 2 cations at 2.13 Å, -0.74 e", "1 F on 3 cations at 2.21 Å, -0.77 e", "2 O on 3 cations at 2.09 Å, -1.28 e", "1 O on 4 cations at 2.20 Å, -1.34 e"], "bottom": ["3 F on 1 cation at 1.88 Å, -0.65 e", "4 F on 2 cations at 2.10 Å, -0.74 e", "1 F on 3 cations at 2.25 Å, -0.77 e", "2 O on 3 cations at 2.09 Å, -1.30 e", "1 O on 4 cations at 2.19 Å, -1.34 e"]}, "cell_A": [[6.726, 0.0, 0.0], [3.239, 6.537, 0.0], [0.0, 0.0, 23.4]], "fractional_positions": {"F": "0.4233 0.8968 0.7018; 0.7309 0.0547 0.6982; 0.4088 0.2799 0.6229; 0.9166 0.7844 0.6184; 0.5786 0.7116 0.5988; 0.2512 0.0410 0.5945; 0.7122 0.3198 0.5710; 0.0580 0.4458 0.5558; 0.0246 0.6736 0.4435; 0.3716 0.8249 0.4336; 0.9989 0.9991 0.3818; 0.3302 0.3483 0.3774; 0.5652 0.5513 0.3637; 0.9267 0.6302 0.3318; 0.2762 0.0564 0.3096; 0.7006 0.2164 0.2982", "Zr": "0.5746 0.9705 0.6458; 0.9359 0.7692 0.5307; 0.9075 0.3007 0.5020; 0.2478 0.1091 0.3885", "O": "0.6164 0.9960 0.5477; 0.2930 0.6253 0.5356; 0.0265 0.9903 0.5104; 0.7169 0.6490 0.4920; 0.2633 0.1734 0.4847; 0.6205 0.2977 0.4681; 0.9277 0.3411 0.4124; 0.6046 0.9846 0.3937", "Hf": "0.4224 0.3116 0.5345; 0.3882 0.8542 0.5256; 0.7555 0.6757 0.3986; 0.6786 0.2316 0.3785"}}, "notes_on_the_results": {"doubts": ["It lies on another cut of the crystal than the one that breaks the fewest bonds, on which it ended higher or left its phase. Its cut leaves part of a rumpled layer on each face, so each of its layers here joins parts of two. Like films may lie on either cut, and a difference between them can be mainly due to that.", "The bare film that its change counts from lies on another cut of the crystal, so that change includes rearranging the film from one cut to the other."]}, "run_times": ["a crystal's r²SCAN+rVV10 relaxation in VASP, with steps from PET-MAD, 5 runs (12 to 24 atoms): 246 to 776 s each on 16 vCPUs (AMD EPYC, Intel Xeon).", "a search of the faces with the learned potential PET-MAD, 5 runs (24 to 32 atoms): 104 to 423 s each on 16 vCPUs (AMD EPYC, Intel Xeon).", "a film's r²SCAN+rVV10 relaxation in VASP, with steps from PET-MAD (24 atoms): 350 s on 8 vCPUs (Intel Xeon).", "a film's r²SCAN+rVV10 relaxation in VASP, with steps from PET-MAD, 11 runs (32 atoms): 345 to 2,225 s each on 16 vCPUs (AMD EPYC, Intel Xeon).", "relaxations with the learned potential PET-MAD, 5 runs (24 to 32 atoms): 22 to 38 s each on 8 vCPUs (AMD EPYC, Intel Xeon).", "a film's single points in VASP, in r²SCAN+rVV10, r²SCAN, PBEsol and the LDA, with Bader's charges by critic2 (32 atoms): 386 s on 16 vCPUs (Intel Xeon).", "a film's one-shot HSE06 single point in VASP, after one in r²SCAN+rVV10, 2 runs (24 to 32 atoms): 244 to 394 s each on 16 vCPUs (AMD EPYC, Intel Xeon).", "a film's HSE06 single point in VASP, after one in r²SCAN+rVV10 (32 atoms): 1,583 s on 32 vCPUs (Intel Xeon).", "a crystal's single points in VASP, in r²SCAN+rVV10, r²SCAN, PBEsol and the LDA, with Bader's charges by critic2 (12 atoms): 233 s on 8 vCPUs (AMD EPYC).", "a crystal's one-shot HSE06 single point in VASP, after one in r²SCAN+rVV10, 2 runs (12 atoms): 210 to 269 s each on 8 vCPUs (AMD EPYC).", "a crystal's HSE06 single point in VASP, after one in r²SCAN+rVV10, 2 runs (12 atoms): 929 to 1,204 s each on 32 vCPUs (AMD EPYC).", "a crystal's single points in VASP, in r²SCAN+rVV10, r²SCAN, PBEsol and the LDA, with Bader's charges by critic2 (12 atoms): 322 s on 16 vCPUs (AMD EPYC).", "a film's single points in VASP, in r²SCAN+rVV10, r²SCAN, PBEsol and the LDA, with Bader's charges by critic2 (24 atoms): 340 s on 8 vCPUs (Intel Xeon).", "a film's HSE06 single point in VASP, after one in r²SCAN+rVV10 (24 atoms): 1,218 s on 16 vCPUs (AMD EPYC).", "a molecule's r²SCAN+rVV10 relaxation in VASP, and its single points in the other functionals, 2 runs (2 to 3 atoms): 457 to 496 s each on 16 vCPUs (AMD EPYC)."]}